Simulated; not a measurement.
{"formula": "Cu4BiP10", "space_group": "R3m", "property": "relaxed structure and formation energy", "method": {"name": "r²SCAN", "program": "dft", "known_error": "On compounds other than oxides and halides in our tests, it missed measured formation enthalpies by 0.06 eV per atom and volumes by 1.6% on average. Its competing phases and elements may have used any of our builds. Put on one zero, their energies agreed within 0.13 meV per atom in nine of ten, but about one magnetic run in fifty ended in another state."}, "notes": ["The values with spin–orbit coupling rest on a further run, with no atom moved. All the others leave it out.", "The hull is built from a list of measured and predicted phases of these elements, in the same method. Most of those were relaxed by a learned potential and then loosely by DFT, which in a few left the potential's cell as it was.", "In our tests the cohesive energies of 22 transition metals missed by 0.4 eV per atom on average, and a compound carries its elements' errors in proportion.", "Without spin–orbit coupling, which lowers free atoms of Tl, Pb, Bi and Po, the cohesive energy is too high.", "The states at the Fermi level are averaged over about 0.1 eV.", "A label such as Cu1 counts that element's sites, in the structure's order.", "The formation energy is relative to fcc Cu, rhombohedral Bi and black P (measured enthalpies usually start from red P or else from white P, which lies higher).", "Our list of phases has no other structure of this formula, so none was compared."], "values": {"formation_energy_eV_per_atom": -0.129, "energy_above_hull_meV_per_atom": 23, "cohesive_energy_eV_per_atom": 3.58, "band_gap_eV": 0.0, "states_at_fermi_level_per_eV_per_atom": 0.2, "unenhanced_sommerfeld_coefficient_mJ_per_K2_per_mol_of_atoms": 0.48, "density_g_per_cm3": 4.66, "volume_Å3_per_atom": 18.38, "magnetic_order": "none", "formation_energy_with_spin_orbit_eV_per_atom": -0.126, "band_gap_with_spin_orbit_eV": 0.0, "states_at_fermi_level_with_spin_orbit_per_eV_per_atom": 0.22, "dimensions_of_bonding": 3, "is_polar": true, "nearest_neighbours_Å": {"P–P": 2.19, "Cu–P": 2.22, "Cu–Bi": 2.88}, "neighbours": {"Cu1": "4 P (1 at 2.26 and 3 at 2.27 Å) [CuP₄ tetrahedron]", "Cu2": "3 P (2 at 2.22 and 1 at 2.23 Å) and 1 Bi at 2.88 Å [CuP₃Bi tetrahedron, angles 95 to 122°]", "Bi": "3 Cu at 2.88 Å and 3 P at 2.93 Å", "P1 and P3": "3 P at 2.19 to 2.20 Å and 1 Cu at 2.26 to 2.27 Å", "P2": "2 P at 2.19 Å and 2 Cu at 2.22 Å", "P4": "2 P at 2.20 Å, 1 Cu at 2.23 Å and 1 Bi at 2.93 Å"}, "shortest_distances_of_other_pairs_Å": {"Cu–Cu": 3.37}, "lowest_mixture_of_other_formulas": [{"formula": "CuP2", "space_group": "P2_1/c", "share_of_atoms": 0.533, "formation_energy_eV_per_atom": -0.169, "structure_is_from": "the Materials Project"}, {"formula": "Cu2P7", "space_group": "C2/m", "share_of_atoms": 0.4, "formation_energy_eV_per_atom": -0.154, "structure_is_from": "the Materials Project"}, {"formula": "Bi", "share_of_atoms": 0.067}], "energy_above_that_mixture_meV_per_atom": 23}, "structure": {"cell": {"a": 7.329, "c": 17.776}, "sites": [["Cu", "3a", 0, 0, 0], ["Cu", "9b", 0.1531, 0.8469, 0.2082], ["Bi", "3a", 0, 0, 0.4432], ["P", "3a", 0, 0, 0.8729], ["P", "9b", 0.1618, 0.8382, 0.8306], ["P", "9b", 0.1636, 0.8364, 0.7075], ["P", "9b", 0.171, 0.829, 0.3329]], "relaxed_in": "r²SCAN", "before_relaxation": {"source": "a calculated one, made by putting other elements into a structure from the Materials Project or the Crystallography Open Database and relaxing it with the learned potential PET-OMat", "space_group": "R3m", "cell": {"a": 7.392, "c": 18.082}, "sites": [["Cu", "3a", 0, 0, 0], ["Cu", "9b", 0.1495, 0.8505, 0.2093], ["Bi", "3a", 0, 0, 0.4279], ["P", "3a", 0, 0, 0.8734], ["P", "9b", 0.1601, 0.8399, 0.8305], ["P", "9b", 0.1649, 0.8351, 0.7093], ["P", "9b", 0.1746, 0.8254, 0.3325]]}}, "notes_on_the_results": {"notes": ["DFT reaches this structure both by itself and after a learned potential has taken the relaxation's first steps. No distortion of lower symmetry was looked for, except any that an order of spins or orbitals brings, so the crystal may be unstable against one.", "Through its 4 P, Cu1 shares no corner. Through its 3 P, Cu2 shares corners with 2 Cu (Cu–P–Cu 99°) and 1 Bi. Through its 3 P, Bi shares corners with 3 Cu.", "No moments survive from a start with parallel spins."]}, "run_times": {"relaxation_and_ground_state": ["The learned potential PET-MAD, first guess at the structure, which DFT may not use (15 atoms): 12 s on 4 vCPUs (Intel Xeon).", "r²SCAN single point, 5 runs (15 atoms): from 8 s (5×5×5 k-mesh, light settings) to 30 s (7×7×7 k-mesh) on 4 vCPUs, summing to 90 s.", "r²SCAN relaxation, 2 runs (15 atoms): 23 s (4×4×4 k-mesh, 5 steps) and 54 s (5×5×5 k-mesh, 6 steps) on 4 vCPUs (Intel Xeon).", "r²SCAN single point with band energies (15 atoms, 243 k-points, bands at 101 k-points): 75 s on 4 vCPUs (Intel Xeon Platinum 8488C).", "r²SCAN single point with density of states (15 atoms, 4×4×4 k-mesh, 8×8×8 k-mesh for the density of states): 34 s on 4 vCPUs (Intel Xeon 6975P-C).", "r²SCAN+SOC single point with density of states (15 atoms, 4×4×4 k-mesh, 8×8×8 k-mesh for the density of states): 52 s on 4 vCPUs (AMD EPYC 9R45).", "Together these used 23 vCPU-minutes."]}}